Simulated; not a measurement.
{"material": "Pm-3m MgPd(110) on Fm-3m HfB₁₂(110)", "family": "joints between two conductors", "design": {"substrate": "HfB12", "film": "MgPd", "fit": 1}, "method": "One abrupt interface between two stoichiometric slabs in vacuum, at 0 K, with the film strained to the substrate. Indices are on the axes of each space group's standard setting. Each crystal was relaxed beforehand in r²SCAN+rVV10 in VASP. The learned potential PET-MAD ranked its faces and endings, and with D3 chose the arrangement, and but for magnetic metals and some other magnets set the film's thinning and inner displacements and each slab's far face, which DFT holds as they are. r²SCAN+rVV10 in our DFT code (PAW, 480 eV, dipole correction) relaxed up to 6 Å on each side of the interface, and the same atoms of each slab alone, for up to three pairs of endings. The values are those of the pair with the highest work of separation less the cost of its two cuts, which is the potential's less what the bare slabs gain in DFT.", "check_against_measurements": {"summary": "The works were compared with published values for 30 pairs. The 6 pairs of solid elements, whose values rest on estimated surface energies, were 0.27 J/m² off (root mean square), but the 24 of a metal on a carbide, nitride or boride, mostly measured as liquid drops and then raised by 28% (the median by which the solid metals' calculated surface energies exceed their liquids' measured surface tensions), were 1.3 J/m² too high on average, and their differences hardly beat predicting none (1.15 against 1.26 J/m²). The work functions of 41 faces, nearly all of elements, were 0.31 eV off, and 0.11 eV too low on average. Works between other compounds, and the distance, are unchecked. About a fifth of the library was added after this comparison: most of its magnets, ordered alloys and semimetals, every crystal of over 24 atoms, and those with Pr, Nd or a noble gas.", "properties": {"work of separation": {"bar": "missed, with an error in a change of 1.18 J/m², against a bar of 0.45 and 1.44 for predicting no change", "least_change_taken_as_resolved": "1.45 J/m²"}, "contact potential": {"bar": "missed, with an error in a change of 0.41 eV, against a bar of 0.30 and 0.82 for predicting no change", "least_change_taken_as_resolved": "0.45 eV"}}}, "warnings": ["Nothing tests how far the two crystals would react in time, or whether this interface could be grown. Other faces, endings or oxygen contents can give very different values."], "substrate": {"formula": "HfB12", "space_group": "Fm-3m", "lattice_lengths_A": [7.364, 7.364, 7.364], "face": "(110)", "cells_in_the_ending": 1, "outer_planes_before_relaxing": "B₅, B₅ at 0.9 Å, HfB₂ at 1.8 Å, B₅ at 2.6 Å", "on_the_relaxed_bare_face": "each element's outermost atom lies at a depth of 0.0 Å for B and 1.9 Å for Hf", "bare_work_function_eV": 5.09}, "film": {"formula": "MgPd", "space_group": "Pm-3m", "lattice_lengths_A": [3.142, 3.142, 3.142], "face": "(110)", "cells_in_the_ending": 1, "outer_planes_before_relaxing": "MgPd, MgPd at 2.2 Å", "on_the_relaxed_bare_face": "each element's outermost atom lies at a depth of 0.0 Å for Mg and 0.3 Å for Pd", "note": "The lattice lengths are the unstrained crystal's, and the bare levels the strained film's.", "bare_work_function_eV": 4.15}, "fit": "8 cells of MgPd(110) on 3 of HfB₁₂(110), with [1-10] along [1-1-2], in 115.0 Å² and 252 atoms; the film is strained by +1.5% and +1.5% in the plane and −1.0% along its normal", "values": {"work_of_separation_J_per_m2": 2.81, "shortest_distance_across_A": 2.13, "contact_potential_eV": -0.94}, "standard_errors": {"work_of_separation_J_per_m2": 0.03, "contact_potential_eV": 0.33, "shortest_distance_across_A": 0.02}, "definitions": {"work_of_separation_J_per_m2": "The energy to part the interface into two relaxed slabs, with the film still strained.", "shortest_distance_across_A": "The shortest distance between an atom of the substrate and one of the film.", "contact_potential_eV": "The film's work function less the substrate's, on the bare faces that join.", "standard_errors": "Rough allowances for tied endings, a field in a slab, charge in r²SCAN's bands or a semimetal's gap on the k-mesh. They aren't statistical, and leave out the method's own error."}, "search": ["the learned potential PET-MAD, with D3's dispersion, relaxed 30 placings of 3 pairs of endings, and has a work of separation of 3.05 J/m² for this one", "HfB₁₂ ends, before relaxing and in one cell of its face, in B₅, B₅ at 0.9 Å, HfB₂ at 1.8 Å, B₅ at 2.6 Å", "MgPd ends, before relaxing and in one cell of its face, in MgPd, MgPd at 2.2 Å"], "other_endings": ["in the same DFT with HfB₁₂ ending in HfB₂, B₅ at 0.9 Å, B₅ at 1.7 Å, HfB₂ at 2.6 Å, which ranks 0.20 J/m² behind: contact potential −0.29 eV and work of separation 2.75 J/m², with a bare work function of 4.44 eV for HfB₁₂ and Pd–B nearest across (its joined cell's furthest atom, of Mg, moved 0.63 Å)", "in the same DFT with HfB₁₂ ending in B₅, HfB₂ at 0.9 Å, B₅ at 1.8 Å, B₅ at 2.6 Å, which ranks 0.20 J/m² behind: contact potential −0.89 eV and work of separation 2.84 J/m², with a bare work function of 5.04 eV for HfB₁₂ and Pd–B nearest across (its joined cell's furthest atom, of B, moved 1.01 Å; less sure, for a rearranged bare slab)", "another pair of endings ties with the first, in this ranking or in the potential's alone, so its values could have come first"], "bonding": "shortest distance across 2.13 Å (Pd–B, the film's atom first); contacts within 1.17 times their covalent radii and 0.7 Å of both atoms' shortest: Pd–B 16.5 per nm² at 2.13–2.55 Å, Mg–B 13.9 per nm² at 2.31–2.63 Å", "structure": {"cell_A": [[5.207, 7.364, 0.0], [-10.414, 7.364, 0.0], [0.0, 0.0, 35.84]], "symbols": "Hf B B B B B B B B B B B B Hf B B B B B B B B B B B B Hf B B B B B B B B B B B B Hf B B B B B B B B B B B B Hf B B B B B B B B B B B B Hf B B B B B B B B B B B B Hf B B B B B B B B B B B B Hf B B B B B B B B B B B B Hf B B B B B B B B B B B B Hf B B B B B B B B B B B B Hf B B B B B B B B B B B B Hf B B B B B B B B B B B B Mg Pd Mg Pd Mg Pd Mg Pd Mg Pd Mg Pd Mg Pd Mg Pd Mg Pd Mg Pd Mg Pd Mg Pd Mg Pd Mg Pd Mg Pd Mg Pd Mg Pd Mg Pd Mg Pd Mg Pd Mg Pd Mg Pd Mg Pd Mg Pd Mg Pd Mg Pd Mg Pd Mg Pd Mg Pd Mg Pd Mg Pd Mg Pd Mg Pd Mg Pd Mg Pd Mg Pd Mg Pd Mg Pd Mg Pd Mg Pd Mg Pd Mg Pd Mg Pd Mg Pd Mg Pd Mg Pd Mg Pd Mg Pd", "substrate_atoms": 156, "positions_from_the_learned_potential_A": [[-5.2, 7.36, 7.02], [-3.47, 11.04, 6.99], [-1.72, 11.04, 6.99], [-2.61, 7.36, 7.37], [-0.82, 9.65, 7.26], [-4.37, 12.42, 7.28], [-6.03, 5.06, 7.27], [-4.37, 9.66, 7.26], [-1.71, 8.53, 8.22], [-8.7, 6.18, 8.23], [-6.91, 6.2, 8.23], [-3.49, 8.55, 8.23], [-5.21, 11.04, 8.13], [-2.6, 11.05, 9.38], [-0.84, 7.37, 9.26], [-4.36, 7.37, 9.26], [-5.21, 11.05, 9.88], [-3.47, 13.44, 10.02], [-1.73, 8.65, 10.01], [-3.47, 8.65, 10.02], [-6.94, 6.08, 10.02], [-4.32, 12.27, 10.84], [-0.88, 9.82, 10.84], [-4.32, 9.82, 10.84], [-6.09, 4.9, 10.84], [-2.6, 7.37, 10.89], [-5.31, 7.35, 11.57], [-3.5, 11.02, 11.85], [-1.79, 11.07, 11.79], [-2.33, 7.32, 12.69], [-0.99, 9.8, 12.66], [-4.37, 12.35, 12.6], [-6.09, 5.02, 12.59], [-4.38, 9.6, 12.55], [-1.91, 8.75, 13.67], [-3.47, 13.46, 13.5], [-6.87, 6.21, 13.5], [-3.62, 8.3, 13.38], [-5.17, 10.98, 13.34], [-2.49, 11.25, 14.23], [-0.88, 7.4, 14.2], [-4.31, 7.37, 14.79], [-5.26, 11.11, 14.94], [-3.49, 13.43, 15.34], [-1.61, 8.43, 15.41], [-3.3, 8.87, 15.04], [-6.94, 5.94, 15.3], [-4.29, 12.03, 15.98], [-0.71, 9.78, 16.06], [-4.16, 10.17, 15.85], [-5.96, 4.73, 16.04], [-2.96, 7.47, 16.03], [-10.4, 7.36, 7.02], [1.74, 3.68, 6.99], [-6.93, 11.04, 6.99], [-7.82, 7.36, 7.37], [-6.03, 9.65, 7.26], [0.84, 5.06, 7.28], [-6.03, 12.43, 7.27], [0.84, 2.3, 7.26], [-6.91, 8.53, 8.22], [1.72, 6.18, 8.23], [3.5, 6.2, 8.23], [-8.7, 8.55, 8.23], [-0.01, 3.68, 8.13], [2.61, 3.69, 9.38], [-6.04, 7.37, 9.26], [-9.57, 7.37, 9.26], [-0.0, 3.68, 9.88], [1.74, 6.08, 10.02], [-6.94, 8.65, 10.01], [-8.68, 8.65, 10.02], [3.48, 6.08, 10.02], [0.88, 4.9, 10.84], [-6.09, 9.82, 10.84], [0.88, 2.46, 10.84], [-6.09, 12.27, 10.84], [-7.81, 7.37, 10.89], [-10.26, 7.26, 11.63], [1.65, 3.73, 11.95], [-7.01, 11.02, 11.82], [-7.83, 7.34, 12.59], [-6.11, 9.69, 12.59], [0.63, 5.21, 12.44], [-6.15, 12.29, 12.65], [0.79, 2.35, 12.62], [-6.9, 8.5, 13.51], [1.59, 6.43, 13.2], [3.25, 5.93, 13.63], [-8.72, 8.56, 13.48], [0.38, 3.82, 13.49], [-7.63, 10.79, 14.24], [-6.07, 7.35, 14.78], [-9.62, 7.31, 14.38], [-0.65, 3.64, 15.95], [1.72, 5.79, 14.85], [-6.95, 8.76, 15.32], [-8.76, 8.64, 15.28], [3.38, 6.19, 15.43], [0.75, 4.31, 15.17], [-5.94, 10.01, 15.98], [0.81, 2.63, 15.99], [-6.1, 12.1, 16.06], [-7.57, 7.35, 16.08], [0.01, 7.36, 7.02], [-3.47, 3.68, 6.99], [-1.72, 3.68, 6.99], [2.6, 7.36, 7.37], [-0.82, 2.29, 7.26], [-4.37, 5.06, 7.28], [-0.83, 5.06, 7.27], [0.84, 9.66, 7.26], [3.5, 8.53, 8.22], [-3.49, 6.18, 8.23], [-1.71, 6.2, 8.23], [1.72, 8.55, 8.23], [-0.01, 11.04, 8.13], [-2.6, 3.69, 9.38], [4.37, 7.37, 9.26], [0.84, 7.37, 9.26], [-0.0, 11.05, 9.88], [-3.47, 6.08, 10.02], [-1.73, 1.29, 10.01], [1.73, 8.65, 10.02], [-1.73, 6.08, 10.02], [-4.32, 4.9, 10.84], [-0.88, 2.46, 10.84], [0.88, 9.82, 10.84], [-0.88, 4.9, 10.84], [2.61, 7.37, 10.89], [0.01, 7.49, 11.5], [-3.51, 3.68, 11.8], [-1.82, 3.66, 11.75], [2.95, 7.39, 12.65], [-0.95, 2.7, 12.92], [-4.36, 5.04, 12.6], [-1.02, 4.7, 12.86], [0.79, 9.69, 12.57], [-1.89, 1.38, 13.81], [-3.6, 6.36, 13.44], [-1.9, 5.94, 13.79], [1.65, 8.38, 13.32], [-5.22, 3.7, 13.4], [-2.92, 3.65, 14.14], [4.28, 7.26, 14.24], [0.81, 7.34, 14.45], [-0.0, 11.0, 15.04], [-3.25, 5.94, 15.15], [3.45, 8.11, 15.52], [1.83, 8.69, 15.04], [-1.57, 6.49, 15.48], [-4.14, 4.63, 15.99], [-0.89, 2.0, 16.36], [1.04, 9.97, 15.9], [-0.52, 5.34, 16.19], [1.9, 7.15, 15.94], [-6.13, 11.61, 28.85], [1.68, 3.33, 28.64], [-7.43, 9.77, 26.57], [2.98, 5.17, 26.61], [-6.13, 11.61, 24.41], [1.68, 3.33, 24.41], [-7.39, 9.77, 22.24], [2.99, 5.18, 22.25], [-6.14, 11.67, 20.08], [1.74, 3.34, 20.11], [-7.49, 9.76, 17.77], [3.12, 5.27, 17.87], [-8.74, 7.93, 28.85], [4.28, 7.01, 28.64], [-4.83, 13.45, 26.57], [0.38, 1.49, 26.61], [-8.74, 7.93, 24.41], [4.28, 7.01, 24.41], [-4.83, 13.45, 22.23], [0.38, 1.52, 22.26], [-8.72, 7.95, 20.17], [4.34, 7.08, 20.02], [-4.75, 13.63, 17.68], [0.47, 1.55, 18.02], [1.68, 6.09, 28.85], [-0.93, 5.17, 28.64], [0.38, 4.25, 26.57], [0.38, 7.01, 26.61], [1.68, 6.09, 24.41], [-0.93, 5.17, 24.41], [0.38, 4.26, 22.23], [0.37, 7.02, 22.23], [1.72, 6.11, 20.06], [-0.91, 5.2, 20.05], [0.5, 4.19, 18.01], [0.59, 6.75, 17.7], [-0.93, 2.41, 28.85], [1.68, 8.85, 28.64], [2.98, 7.93, 26.57], [-2.23, 3.33, 26.61], [-0.93, 2.4, 24.41], [1.68, 8.85, 24.41], [3.01, 7.92, 22.25], [-2.23, 3.34, 22.22], [-0.95, 2.47, 20.04], [1.7, 8.82, 20.14], [2.99, 8.08, 17.92], [-2.5, 3.49, 17.21], [-0.93, 7.93, 28.85], [-3.53, 7.01, 28.64], [-2.23, 6.09, 26.57], [-2.23, 8.85, 26.61], [-0.93, 7.93, 24.41], [-3.53, 7.01, 24.41], [-2.25, 6.11, 22.2], [-2.25, 8.85, 22.2], [-0.93, 7.9, 20.0], [-3.57, 7.03, 19.96], [-2.24, 6.05, 17.86], [-2.17, 8.73, 17.74], [-3.53, 4.25, 28.85], [-0.93, 10.69, 28.64], [0.38, 9.77, 26.57], [-4.83, 5.17, 26.61], [-3.53, 4.25, 24.41], [-0.93, 10.69, 24.41], [0.36, 9.77, 22.23], [-4.81, 5.14, 22.25], [-3.5, 4.24, 19.99], [-1.01, 10.68, 20.09], [0.39, 9.73, 18.11], [-4.96, 5.26, 17.95], [-3.53, 9.77, 28.85], [-6.13, 8.85, 28.64], [-4.83, 7.93, 26.57], [-4.83, 10.69, 26.61], [-3.53, 9.77, 24.41], [-6.13, 8.85, 24.41], [-4.82, 7.94, 22.21], [-4.81, 10.69, 22.22], [-3.55, 9.76, 19.95], [-6.1, 8.88, 20.0], [-4.94, 8.02, 17.43], [-4.97, 10.84, 17.84], [-6.13, 6.09, 28.85], [-3.53, 12.53, 28.64], [-2.23, 11.61, 26.57], [-7.43, 7.01, 26.61], [-6.13, 6.09, 24.41], [-3.53, 12.53, 24.41], [-2.25, 11.61, 22.24], [-7.43, 7.01, 22.26], [-6.1, 6.07, 20.18], [-3.53, 12.52, 20.02], [-2.32, 11.52, 17.73], [-7.4, 7.0, 18.17]], "relaxed_positions_A": [[-5.2, 7.36, 7.02], [-3.47, 11.04, 6.99], [-1.72, 11.04, 6.99], [-2.61, 7.36, 7.37], [-0.82, 9.65, 7.26], [-4.37, 12.42, 7.28], [-6.03, 5.06, 7.27], [-4.37, 9.66, 7.26], [-1.71, 8.53, 8.22], [-8.7, 6.18, 8.23], [-6.91, 6.2, 8.23], [-3.49, 8.55, 8.23], [-5.21, 11.04, 8.13], [-2.6, 11.05, 9.38], [-0.84, 7.37, 9.26], [-4.36, 7.37, 9.26], [-5.21, 11.05, 9.88], [-3.47, 13.44, 10.02], [-1.73, 8.65, 10.01], [-3.47, 8.65, 10.02], [-6.94, 6.08, 10.02], [-4.32, 12.27, 10.84], [-0.88, 9.82, 10.84], [-4.32, 9.82, 10.84], [-6.09, 4.9, 10.84], [-2.6, 7.37, 10.89], [-5.32, 7.32, 11.59], [-3.49, 11.03, 11.83], [-1.8, 11.07, 11.78], [-2.4, 7.33, 12.66], [-0.98, 9.81, 12.65], [-4.37, 12.35, 12.61], [-6.11, 5.01, 12.6], [-4.38, 9.64, 12.57], [-1.88, 8.72, 13.64], [-3.49, 13.48, 13.5], [-6.89, 6.2, 13.51], [-3.62, 8.34, 13.41], [-5.19, 10.99, 13.38], [-2.54, 11.23, 14.21], [-0.86, 7.4, 14.28], [-4.32, 7.39, 14.81], [-5.28, 11.12, 14.99], [-3.48, 13.42, 15.34], [-1.62, 8.47, 15.42], [-3.32, 8.87, 15.09], [-6.93, 5.95, 15.32], [-4.29, 12.04, 16.02], [-0.7, 9.77, 16.11], [-4.17, 10.18, 15.9], [-5.93, 4.77, 16.09], [-2.95, 7.48, 16.09], [-10.4, 7.36, 7.02], [1.74, 3.68, 6.99], [-6.93, 11.04, 6.99], [-7.82, 7.36, 7.37], [-6.03, 9.65, 7.26], [0.84, 5.06, 7.28], [-6.03, 12.43, 7.27], [0.84, 2.3, 7.26], [-6.91, 8.53, 8.22], [1.72, 6.18, 8.23], [3.5, 6.2, 8.23], [-8.7, 8.55, 8.23], [-0.01, 3.68, 8.13], [2.61, 3.69, 9.38], [-6.04, 7.37, 9.26], [-9.57, 7.37, 9.26], [-0.0, 3.68, 9.88], [1.74, 6.08, 10.02], [-6.94, 8.65, 10.01], [-8.68, 8.65, 10.02], [3.48, 6.08, 10.02], [0.88, 4.9, 10.84], [-6.09, 9.82, 10.84], [0.88, 2.46, 10.84], [-6.09, 12.27, 10.84], [-7.81, 7.37, 10.89], [-10.26, 7.28, 11.63], [1.67, 3.71, 11.92], [-7.02, 11.02, 11.81], [-7.82, 7.35, 12.59], [-6.12, 9.7, 12.61], [0.69, 5.18, 12.46], [-6.15, 12.28, 12.65], [0.8, 2.36, 12.64], [-6.9, 8.5, 13.54], [1.6, 6.39, 13.25], [3.29, 5.97, 13.59], [-8.73, 8.55, 13.48], [0.33, 3.81, 13.53], [-7.67, 10.84, 14.24], [-6.07, 7.36, 14.8], [-9.61, 7.31, 14.45], [-0.6, 3.64, 16.05], [1.68, 5.81, 14.92], [-6.96, 8.76, 15.36], [-8.75, 8.66, 15.28], [3.39, 6.17, 15.42], [0.72, 4.3, 15.2], [-5.95, 10.02, 16.04], [0.79, 2.59, 16.03], [-6.07, 12.17, 16.1], [-7.61, 7.35, 16.12], [0.01, 7.36, 7.02], [-3.47, 3.68, 6.99], [-1.72, 3.68, 6.99], [2.6, 7.36, 7.37], [-0.82, 2.29, 7.26], [-4.37, 5.06, 7.28], [-0.83, 5.06, 7.27], [0.84, 9.66, 7.26], [3.5, 8.53, 8.22], [-3.49, 6.18, 8.23], [-1.71, 6.2, 8.23], [1.72, 8.55, 8.23], [-0.01, 11.04, 8.13], [-2.6, 3.69, 9.38], [4.37, 7.37, 9.26], [0.84, 7.37, 9.26], [-0.0, 11.05, 9.88], [-3.47, 6.08, 10.02], [-1.73, 1.29, 10.01], [1.73, 8.65, 10.02], [-1.73, 6.08, 10.02], [-4.32, 4.9, 10.84], [-0.88, 2.46, 10.84], [0.88, 9.82, 10.84], [-0.88, 4.9, 10.84], [2.61, 7.37, 10.89], [0.03, 7.5, 11.53], [-3.51, 3.69, 11.81], [-1.84, 3.67, 11.77], [2.89, 7.41, 12.64], [-0.95, 2.69, 12.92], [-4.37, 5.05, 12.61], [-1.01, 4.72, 12.86], [0.79, 9.7, 12.58], [-1.88, 1.37, 13.81], [-3.61, 6.35, 13.46], [-1.89, 5.98, 13.78], [1.65, 8.42, 13.37], [-5.21, 3.7, 13.42], [-2.92, 3.65, 14.15], [4.29, 7.26, 14.29], [0.83, 7.34, 14.49], [-0.02, 11.0, 15.07], [-3.27, 5.95, 15.18], [3.45, 8.12, 15.54], [1.83, 8.69, 15.09], [-1.58, 6.46, 15.51], [-4.14, 4.62, 16.03], [-0.89, 2.0, 16.41], [1.03, 9.99, 15.94], [-0.48, 5.34, 16.26], [1.93, 7.16, 16.01], [-6.08, 11.6, 28.98], [1.73, 3.32, 28.76], [-7.38, 9.76, 26.7], [3.03, 5.16, 26.73], [-6.08, 11.6, 24.53], [1.73, 3.32, 24.53], [-7.35, 9.75, 22.35], [3.04, 5.16, 22.36], [-6.08, 11.62, 20.18], [1.78, 3.3, 20.21], [-7.45, 9.67, 17.88], [3.18, 5.16, 18.0], [-8.68, 7.92, 28.98], [4.33, 7.0, 28.76], [-4.78, 13.44, 26.7], [0.43, 1.48, 26.73], [-8.68, 7.92, 24.53], [4.34, 7.0, 24.53], [-4.77, 13.43, 22.34], [0.44, 1.49, 22.37], [-8.68, 7.92, 20.23], [4.38, 7.03, 20.12], [-4.7, 13.59, 17.82], [0.45, 1.55, 18.1], [1.73, 6.08, 28.98], [-0.87, 5.16, 28.76], [0.43, 4.24, 26.7], [0.43, 7.0, 26.73], [1.73, 6.08, 24.53], [-0.87, 5.16, 24.53], [0.43, 4.25, 22.35], [0.43, 7.01, 22.36], [1.76, 6.09, 20.16], [-0.86, 5.19, 20.18], [0.54, 4.2, 18.1], [0.65, 6.74, 17.81], [-0.87, 2.4, 28.98], [1.73, 8.84, 28.76], [3.03, 7.92, 26.7], [-2.17, 3.32, 26.73], [-0.87, 2.4, 24.53], [1.73, 8.84, 24.53], [3.06, 7.91, 22.36], [-2.19, 3.33, 22.33], [-0.9, 2.44, 20.16], [1.74, 8.81, 20.22], [3.04, 8.03, 18.0], [-2.47, 3.48, 17.25], [-0.87, 7.92, 28.98], [-3.48, 7.0, 28.76], [-2.17, 6.08, 26.7], [-2.17, 8.84, 26.73], [-0.87, 7.92, 24.53], [-3.48, 7.0, 24.53], [-2.19, 6.1, 22.32], [-2.2, 8.84, 22.31], [-0.87, 7.88, 20.11], [-3.52, 7.01, 20.06], [-2.19, 6.03, 17.92], [-2.14, 8.72, 17.9], [-3.48, 4.24, 28.98], [-0.87, 10.68, 28.76], [0.43, 9.76, 26.7], [-4.78, 5.16, 26.73], [-3.48, 4.24, 24.53], [-0.87, 10.68, 24.53], [0.41, 9.76, 22.33], [-4.76, 5.13, 22.36], [-3.45, 4.22, 20.07], [-0.95, 10.66, 20.17], [0.42, 9.69, 18.15], [-4.92, 5.24, 18.01], [-3.48, 9.76, 28.98], [-6.08, 8.84, 28.76], [-4.78, 7.92, 26.7], [-4.78, 10.68, 26.73], [-3.48, 9.76, 24.53], [-6.08, 8.84, 24.53], [-4.77, 7.91, 22.33], [-4.76, 10.67, 22.34], [-3.5, 9.73, 20.05], [-6.04, 8.84, 20.11], [-4.86, 8.0, 17.62], [-4.93, 10.8, 17.91], [-6.08, 6.08, 28.98], [-3.48, 12.52, 28.76], [-2.17, 11.6, 26.7], [-7.38, 7.0, 26.73], [-6.08, 6.08, 24.53], [-3.48, 12.52, 24.53], [-2.19, 11.6, 22.35], [-7.39, 7.0, 22.37], [-6.06, 6.05, 20.27], [-3.47, 12.49, 20.13], [-2.28, 11.48, 17.81], [-7.36, 6.94, 18.2]], "largest_force_eV_per_A": 0.057}, "run_times": ["structure search with the learned potential PET-MAD and D3 (252 atoms): 869 s on 16 vCPUs (AMD EPYC).", "r²SCAN+rVV10 relaxation of a slab in our DFT code, 7 runs (96 to 252 atoms): 120 to 1,059 s each on 16 vCPUs (AMD EPYC).", "r²SCAN+rVV10 single point of a slab in our DFT code, 7 runs (96 to 252 atoms): 134 to 760 s each on 16 vCPUs (AMD EPYC, Intel Xeon)."]}